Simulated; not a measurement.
{"step": "cyclo[CH2CH2CH2CHCH]* → cyclo[CH2CH2CHCHCH]* + H*", "face": "Ir(100)", "about": "Part of a network of reactions for the thermal atomic layer deposition of Ir on itself. The slab was cut from the crystal at rev-vdW-DF2's lattice (a = 3.859 Å), and is 7.7 Å thick, with its lowest 60% of atoms held. In rev-vdW-DF2 its surface energy is 22% above that of the lowest face that was tried, (111). In rev-vdW-DF2's tests of this slab with Cl, CO and an adatom, a finer k-mesh than the energies' moved an energy of adsorption by up to 0.009 eV (0.5%), a wider cell (where the site was the same) by 0.02 eV (0.9%), and more held layers by 0.06 eV (3.3%), where the percentages are of those energies' mean size. This face is as it was cut. A real clean Ir(100) takes on a denser, nearly hexagonal top layer, which many adsorbates undo, and which wasn't calculated.", "method": "Plane-wave PAW DFT in our DFT code. rev-vdW-DF2 made the structures and vibrations, from starts that learned potentials proposed, and r²SCAN+rVV10, optB88-vdW and RPBE are single points on those structures. optB88-vdW is close kin to rev-vdW-DF2, so their agreement shows little, and RPBE has no dispersion, so it binds large fragments too weakly. A star marks what is adsorbed. Each fragment is alone in its cell on a clean face, where a film that grows is crowded and rough. Energies are electronic, with no zero-point energy unless they say so. The slab is Ir80, with its lowest 48 atoms held, in a cell of 1.19 nm² by 25 Å, with a dipole correction. Its k-mesh is 2×2 shifted for structures and 3×3 shifted for energies, which are extrapolated from a Gaussian smearing of 0.2 eV. Each energy had a search for lower electronic states. rev-vdW-DF2's also tested for a magnet, and the other methods have spin only where it found one. Wavenumbers are with the slab held still, so by the reduced mass the stretch of a bond to one of its atoms is too low, by up to about half where that atom is much the lighter. Reactants and products are each at their lowest found, and apart, from runs that aren't among those timed here. Free molecules and solids were relaxed in rev-vdW-DF2 too, in cells and meshes of their own, and each method has one cutoff for them and the slab. Atoms count as bonded within 1.22 times the sum of their covalent radii plus 0.1 Å, and hollows of different stacking aren't told apart.", "search": "The learned potential PET-MAD began 18 scans and 40 guesses with the bonds half made, and refined the lowest, which it also tried at 24 other places. Another learned potential climbed from 32 copies of the lowest tops. DFT tried 4 of the lowest paths, and a lower one may exist. Moves between sites and conformers are taken to be faster than the step. One calculator jumped between all these structures, which is the likely cause of any warning on its trajectory's energy.", "known_errors": ["Against 15 barriers of small molecules on Ru, Rh, Ir and NiAl, derived from measurements (three are those of functionals that match molecular beams, one of them RPBE), the mean absolute error was 0.41 eV (46% of the mean size) in rev-vdW-DF2, 0.50 (55%) in r²SCAN+rVV10, 0.35 (39%) in optB88-vdW and 0.16 (18%) in RPBE. On average rev-vdW-DF2 put the 7 from the gas 0.56 eV (77%) too low, the 5 splittings on the surface 0.29 eV (31%) too low and the 3 recombinations 0.28 eV (22%) too high. In rev-vdW-DF2, 29 differences between them of over 0.2 eV (0.87 on average) were 58% off, and 86% had the right sign. So rev-vdW-DF2 missed our pass mark (0.2 eV and 25%, with differences under 50% off and 85% right in sign). RPBE met it. Trends between faces are barely tested. No measured case had a halogen, a precursor or a large ligand, or was on Mo or a silicide.", "A random 162 steps were searched again on PET-MAD alone, about three times as hard and from another seed. In rev-vdW-DF2 its top was over 0.1 eV lower (about 14% of a typical barrier) in 24, and that much higher in 11. Only 10 of the lower ones were converged saddles that lead to the products, and those were at most 0.5 eV lower.", "As a test of the program alone, VASP made r²SCAN+rVV10 single points on the same structures for 1099 steps of smaller fragments without spin. Its barriers differed from our DFT code's by a mean 0.004 eV (0.6% of their mean size), and by at most 0.03."], "outcome": "The top is a saddle that was converged on DFT's forces, with a negative curvature along its mode. DFT relaxations from its two sides gave the structures before and after it. Those could stop at 0.05 eV/Å, so either may be a shelf and no true minimum.", "top_above_the_reactants_eV": {"rev-vdW-DF2": 0.38, "r²SCAN+rVV10": 0.34, "optB88-vdW": 0.46, "RPBE": 0.52, "range": "0.18 eV, 42% of their mean size (0.12 eV without RPBE)"}, "top_above_the_free_molecule_eV": {"rev-vdW-DF2": -1.47, "r²SCAN+rVV10": -1.81, "optB88-vdW": -1.33, "RPBE": -0.01, "range": "1.80 eV, 156% of their mean size (0.48 eV without RPBE)", "signs": "too near zero to tell"}, "reaction_energy_eV": {"rev-vdW-DF2": -0.48, "r²SCAN+rVV10": -0.61, "optB88-vdW": -0.39, "RPBE": -0.26, "range": "0.35 eV, 80% of their mean size (0.22 eV without RPBE)", "signs": "agree"}, "rates": {"about": "By transition-state theory, at kT/h over the highest in free energy of the top and the two sides, with no tunnelling, diffusion or count of equivalent paths. Where two fragments meet, a constant is per site, and is to be multiplied by both coverages. The adsorbate's atoms vibrate harmonically on a rigid slab, with imaginary modes and those under 50 cm⁻¹ raised to that, which understates the entropy of what is loosely bound.", "°C": [200, 300, 400], "forward": {"rev-vdW-DF2_zero_point_change_to_the_top_eV": -0.11, "rev-vdW-DF2_prefactor_over_the_top_at_300_°C_per_s": "4.6e+12", "log10_rate_constant_per_s": {"rev-vdW-DF2": [9.7, 10.3, 10.7], "r²SCAN+rVV10": [10.1, 10.6, 11.0], "optB88-vdW": [8.9, 9.6, 10.1], "RPBE": [8.3, 9.1, 9.7], "range": [1.8, 1.5, 1.3], "range_without_RPBE": [1.2, 1.0, 0.9]}}, "backward": {"rev-vdW-DF2_zero_point_change_to_the_top_eV": 0.01, "rev-vdW-DF2_prefactor_over_the_top_at_300_°C_per_s": "1.6e+13", "log10_rate_constant_per_s": {"rev-vdW-DF2": [3.8, 5.5, 6.7], "r²SCAN+rVV10": [2.9, 4.8, 6.1], "optB88-vdW": [4.0, 5.7, 6.8], "RPBE": [4.8, 6.3, 7.4], "range": [1.9, 1.5, 1.3], "range_without_RPBE": [1.1, 0.9, 0.7]}}, "from_the_gas": {"about": "Of an ideal gas that is trapped at every collision, and then either leaves or takes this step, on 15 sites a nm².", "collisions_per_site_and_s_at_10_Pa": [9800.0, 8900.0, 8200.0], "log10_chance_per_collision": {"rev-vdW-DF2": [0.0, 0.0, 0.0], "r²SCAN+rVV10": [0.0, 0.0, 0.0], "optB88-vdW": [0.0, 0.0, 0.0], "RPBE": [-3.9, -4.0, -4.1], "range": [3.9, 4.0, 4.1], "range_without_RPBE": [0.0, 0.0, 0.0]}}}, "in_rev-vdW-DF2": {"apart": {"cyclo[CH2CH2CH2CHCH]*": "C to 1 Ir (×2)", "cyclo[CH2CH2CHCHCH]*": "C to 1 Ir (×3); H to 1 Ir", "H*": "H to 2 Ir"}, "along_the_path": {"before": {"eV_against_the_top_on_the_structures_mesh": -0.37, "parting_C11–H12_Å": 1.14, "bonded": "C to 1 Ir (×2)"}, "top": {"eV_against_the_top_on_the_structures_mesh": 0.0, "parting_C11–H12_Å": 1.49, "bonded": "C to 1 Ir (×3); H to 1 Ir"}, "after": {"eV_against_the_top_on_the_structures_mesh": -0.77, "parting_C11–H12_Å": 2.51, "bonded": "C to 1 Ir (×3); H to 1 Ir; H to 2 Ir"}}, "at_the_top": {"bonds_to_the_slab_Å": {"C1–Ir(s)": [2.11], "C3–Ir(s)": [2.15], "C11–Ir(s)": [2.4], "H12–Ir(s)": [1.64]}, "own_bonds_Å": {"C1–C3": 1.51, "C3–C5": 1.53, "C5–H7": 1.15, "C5–C8": 1.53, "C1–C11": 1.51, "C8–C11": 1.53}, "bader_charge_e": -0.01, "bader_charges_e": {"C1": -0.1, "C3": -0.1, "C5": 0.01, "C8": 0.04, "C11": -0.08}, "work_function_eV": {"clean": 5.81, "with_it": 4.75}, "d_band_centre_of_the_bonded_atoms_when_clean_eV": -2.02, "largest_move_of_a_slab_atom_Å": 0.13, "wavenumbers_cm-1": "772i 103 117 154 190 253 338 404 481 570 639 723 787 853 871 891 897 931 977 997 1035 1075 1120 1159 1166 1196 1219 1259 1279 1383 1419 2027 2323 2918 2934 2976 2990 2995 3027", "structure_Å": "C1 0.00 0.00 2.00; H2 -0.57 -0.75 2.58; C3 1.51 -0.11 2.08; H4 1.84 -1.01 2.62; C5 2.01 1.20 2.70; H6 2.83 1.05 3.41; H7 2.48 1.92 1.95; C8 0.77 1.88 3.28; H9 0.56 1.48 4.29; H10 0.88 2.98 3.37; C11 -0.38 1.41 2.38; H12 -0.52 2.73 1.69; H13 -1.39 1.49 2.80; Ir(s) -0.52 -0.49 0.02; Ir(s) 2.18 -0.48 0.07; Ir(s) -0.54 2.23 0.12"}}, "notes": ["No barrier was sought between the gas and its adsorbed state."], "run_times": ["a search for a fragment's poses with the learned potential PET-MAD (93 atoms): 913 s on 16 vCPUs (Intel Xeon).", "a search for a step's saddles with the learned potential PET-MAD (93 atoms): 2,352 s on 16 vCPUs (Intel Xeon).", "rev-vdW-DF2 search for a saddle and its ends in our DFT code, with the learned potential PET-MAD choosing the steps, 2 runs (93 atoms): 795 to 1,850 s each on 16 vCPUs (AMD EPYC, Intel Xeon).", "rev-vdW-DF2 relaxation of a slab in our DFT code (80 atoms): 58 s on 16 vCPUs (Intel Xeon).", "rev-vdW-DF2 single point on a slab in our DFT code, with a search for lower electronic states, 3 runs (80 to 93 atoms): 29 to 641 s each on 16 vCPUs (AMD EPYC).", "r²SCAN+rVV10 single point on a slab in our DFT code, with a search for lower electronic states, 2 runs (80 to 93 atoms): 193 to 250 s each on 16 vCPUs (AMD EPYC).", "optB88-vdW single point on a slab in our DFT code, with a search for lower electronic states, 2 runs (80 to 93 atoms): 49 to 69 s each on 16 vCPUs (AMD EPYC).", "RPBE single point on a slab in our DFT code, with a search for lower electronic states, 2 runs (80 to 93 atoms): 55 to 56 s each on 16 vCPUs (AMD EPYC).", "searches for saddles and their ends with a learned potential, and not DFT (93 atoms): 6 s on one shared H100.", "rev-vdW-DF2 force constants of an adsorbate by finite differences in our DFT code, 3 runs (93 atoms): 633 to 1,191 s each on 16 vCPUs (AMD EPYC, Intel Xeon)."]}